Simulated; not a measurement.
{"material": "amorphous SiO₂/largely crystalline HfO₂ with an oxide layer of 50% Ba and 50% Nd", "family": "dipole layers between amorphous silica and largely crystalline hafnia", "design": {"dopant": "Ba", "codopant": "Nd", "share": 50}, "added_cations_1e14_per_cm2": {"Ba": 3.63, "Nd": 3.63}, "method": "Learned potentials made this structure. NEP89 quenched the two films, and PET-MAD relaxed them, and then, with every mass set to 25 u, melted the middle of the stack at 5000 K, held it at 3200 K for 4.5 ps, cooled it to 1400 K in 9 ps and then to 100 K, and relaxed it. r²SCAN in our DFT code at 500 eV (PAW, Γ point, dipole correction) then relaxed it for up to 12 steps, towards 0.12 eV/Å. Atoms tagged 0 stayed where the potentials put them, and those tagged 2 moved as one body. The undoped stacks' and crystalline oxides' values were calculated beforehand in our DFT code, with the same PAW files. A threshold shift is the vacuum step of a blank, which is the same stack with a layer of HfO₂, less this stack's. The learned potential is poor for open 4f shells, so it melted La in place of Nd, and only the DFT relaxation tells the two apart. There Nd is trivalent, with its 4f electrons held in the core, so their levels are left out of the gap.", "check_against_measurements": "This method missed its check: for six elements, differences between mean shifts were 0.32 V off, where 0.25 was allowed and predicting no change gives 0.44. That supports a large change's direction, and not its size. The other quantities are unchecked. No measured shift was compared for Ba. No measured shift was compared for Nd.", "limits": "There is no silicon channel, gate metal or fixed charge, and the layer was put at the interface by hand. The potentials have no explicit long-range electrostatics. PET-MAD's energies favour large dipoles more than r²SCAN's do, so it probably exaggerates differences between layers. The slab's free faces can set its gap. The melt's height is fixed by an assumed volume for each oxide, which the added thickness mostly repeats.", "note": "This is one small glass. Its step scatters from glass to glass by 0.6 to 1.2 V, depending on the layer, so only the mean of many is a prediction. A state's shares are as our DFT code divides it among the atoms, and another division would give other shares.", "caution": "Some of these results are doubtful; see the notes after them.", "zero_of_the_shifts": "The blank only adds HfO₂ to HfO₂, which should shift nothing, yet its vacuum step lies 0.26 ± 0.05 V from that of the stack with no layer, for an unknown cause. So the zero of these shifts is unsure by about that much, and those from the blank were mostly more negative than the measured ones.", "threshold_shift_of_all_cells_V": {"mean": -1.04, "standard_error": 0.076, "cells": 128, "mean_from_the_stack_with_no_layer": -0.775}, "r2SCAN": {"vacuum_step_hafnia_less_silica_eV": 0.467, "slab_gap_eV": 3.829, "highest_filled_state_shares": {"O": 0.96, "Si": 0.0, "Hf": 0.04, "Nd": 0.0, "Ba": 0.0}, "lowest_empty_state_shares": {"O": 0.69, "Si": 0.28, "Hf": 0.0, "Nd": 0.01, "Ba": 0.02}, "threshold_shift_V": -2.308, "largest_force_left_eV_per_angstrom": 0.422, "dopants": {"Ba": {"effective_coordination_number": 5.77, "oxygen_bond_angstrom": 2.74, "share_of_its_oxygens_on_Si": 0.62, "share_of_its_oxygens_on_Hf": 0.48}, "Nd": {"effective_coordination_number": 5.54, "oxygen_bond_angstrom": 2.384, "share_of_its_oxygens_on_Si": 0.22, "share_of_its_oxygens_on_Hf": 0.83}}, "Si_O_Si_bridges": 43, "oxygens_on_one_Si": 10, "O_O_bonds": 0}, "structure_from_the_learned_potentials": {"cell_angstrom": [10.5, 10.5, 30.0], "elements": "O Si O Si O O Si Si O Si O Si O O O O Si O O O O Si Si O O O Si O O O O O Si O O O O Si O O O O Si O O Si Si Si O O O Si O O Si O O O O O O Si Si O O O O O Si Si Si Si O Hf O O Hf O O O Hf Hf O O O Hf O Hf O Hf O O Hf O O O O Hf O O O O O Hf Hf O O Hf Hf O O Hf Hf O Hf O O Hf O O O O O O O O Hf O Hf O Hf O O O O O O Hf O O O Hf Hf Hf O Nd O Ba O O Nd Nd O O Ba O O Ba Ba Nd O O", "tags": "001110000111110001010111100110010101011101101011111100110110000000000011112222222112121111212222121111112121222222222121111222211122121211112111111111111111111111", "positions_angstrom": [[10.264, 2.8, 5.586], [2.263, 7.018, 7.13], [4.215, 9.437, 14.231], [6.856, 0.253, 12.443], [4.163, 8.96, 10.061], [3.798, 2.827, 8.375], [10.419, 5.594, 7.626], [8.931, 3.667, 6.095], [3.517, 6.931, 6.127], [9.096, 5.37, 11.952], [4.434, 1.143, 10.203], [4.79, 2.655, 9.716], [6.423, 2.781, 9.793], [2.809, 0.83, 12.992], [2.628, 7.058, 8.711], [5.298, 7.05, 7.951], [6.586, 6.3, 8.543], [8.716, 5.953, 13.395], [7.691, 7.498, 8.608], [9.09, 2.437, 10.027], [1.378, 5.684, 6.947], [4.8, 2.75, 15.976], [4.157, 0.47, 13.901], [7.593, 1.675, 11.992], [0.9, 0.202, 11.17], [4.754, 1.205, 6.434], [3.985, 2.627, 6.771], [6.381, 10.034, 11.027], [4.99, 6.45, 14.933], [5.816, 10.239, 8.405], [1.142, 0.468, 6.216], [4.055, 1.497, 15.204], [9.658, 3.0, 8.656], [0.407, 1.623, 13.251], [2.437, 2.69, 6.223], [2.968, 5.267, 13.843], [10.167, 6.987, 8.402], [7.7, 2.788, 10.848], [4.227, 3.895, 10.642], [8.909, 6.49, 10.753], [7.506, 3.908, 5.309], [1.709, 8.307, 10.696], [5.207, 10.193, 9.944], [3.308, 9.922, 7.526], [1.012, 9.342, 13.499], [5.055, 7.336, 6.364], [0.694, 9.465, 10.142], [9.085, 7.485, 9.514], [6.084, 5.748, 10.003], [7.794, 9.89, 13.359], [9.658, 8.899, 10.079], [4.88, 5.389, 11.035], [1.452, 8.335, 6.622], [1.031, 9.946, 8.623], [3.1, 7.737, 10.095], [5.105, 3.809, 14.709], [5.306, 8.948, 6.14], [3.71, 6.516, 10.971], [7.911, 4.197, 11.59], [5.923, 6.235, 5.498], [10.247, 4.506, 8.808], [1.723, 9.815, 7.201], [6.281, 4.722, 6.07], [6.855, 5.044, 7.559], [4.933, 3.802, 6.142], [8.547, 2.899, 7.478], [9.44, 5.187, 6.405], [0.447, 2.175, 8.071], [0.943, 2.064, 6.501], [4.836, 10.209, 7.099], [4.544, 5.192, 14.005], [1.199, 0.294, 12.847], [6.916, 2.209, 19.475], [6.279, 6.688, 16.442], [0.548, 6.406, 24.628], [0.543, 8.848, 24.69], [9.298, 2.46, 24.267], [2.294, 6.455, 22.669], [4.044, 6.405, 24.626], [2.295, 1.208, 22.685], [2.294, 7.701, 24.258], [3.66, 8.86, 18.456], [3.784, 3.41, 17.032], [9.294, 9.18, 22.876], [9.941, 9.657, 16.02], [5.797, 2.46, 24.267], [3.74, 7.826, 20.232], [5.674, 0.811, 20.345], [1.023, 1.434, 16.863], [2.124, 6.589, 20.416], [5.792, 6.459, 22.669], [9.706, 6.43, 18.414], [0.547, 5.042, 23.151], [2.295, 3.926, 22.87], [7.546, 8.848, 24.691], [0.546, 3.604, 24.686], [3.879, 5.196, 20.857], [9.295, 7.704, 24.26], [5.339, 10.126, 18.825], [5.163, 7.505, 17.861], [5.714, 4.763, 18.696], [7.474, 8.051, 15.91], [6.232, 2.363, 16.578], [9.346, 6.059, 20.358], [4.045, 10.294, 23.168], [0.278, 7.698, 20.679], [9.298, 6.456, 22.673], [3.878, 4.06, 19.075], [7.546, 10.296, 23.17], [5.797, 3.93, 22.872], [7.547, 1.162, 24.644], [2.296, 2.458, 24.268], [0.545, 10.294, 23.168], [9.299, 3.926, 22.868], [7.549, 5.042, 23.149], [0.549, 1.161, 24.644], [4.043, 8.846, 24.688], [9.473, 9.205, 20.449], [4.047, 1.16, 24.643], [0.773, 2.33, 19.688], [3.969, 0.022, 21.13], [0.609, 4.331, 16.702], [0.469, 0.03, 21.128], [5.796, 9.184, 22.88], [7.549, 3.605, 24.682], [5.796, 1.212, 22.685], [5.795, 7.702, 24.258], [9.069, 3.961, 19.036], [0.833, 6.234, 17.439], [8.079, 7.733, 20.266], [4.045, 5.042, 23.151], [2.294, 9.181, 22.877], [7.674, 5.082, 21.046], [9.296, 1.207, 22.687], [0.546, 5.155, 21.048], [7.544, 6.408, 24.622], [2.298, 10.355, 18.953], [2.213, 1.058, 20.491], [1.853, 7.647, 18.518], [7.372, 5.031, 16.52], [4.045, 3.603, 24.684], [0.038, 2.866, 17.839], [0.873, 10.014, 17.295], [7.332, 3.593, 17.981], [0.738, 7.082, 15.667], [8.995, 2.37, 20.74], [5.354, 5.268, 12.567], [1.459, 2.991, 11.076], [2.215, 5.19, 18.804], [2.661, 9.166, 16.631], [2.655, 7.87, 14.617], [9.277, 8.256, 14.382], [3.923, 2.268, 19.927], [10.498, 4.619, 11.927], [8.003, 3.524, 14.465], [5.518, 0.917, 13.127], [9.791, 10.021, 18.699], [7.608, 10.39, 17.088], [1.779, 3.114, 14.82], [5.87, 6.723, 20.287], [7.633, 0.028, 20.986], [8.783, 2.418, 16.993]]}, "structure_after_r2SCAN": {"cell_angstrom": [10.5, 10.5, 30.0], "elements": "O Si O Si O O Si Si O Si O Si O O O O Si O O O O Si Si O O O Si O O O O O Si O O O O Si O O O O Si O O Si Si Si O O O Si O O Si O O O O O O Si Si O O O O O Si Si Si Si O Hf O O Hf O O O Hf Hf O O O Hf O Hf O Hf O O Hf O O O O Hf O O O O O Hf Hf O O Hf Hf O O Hf Hf O Hf O O Hf O O O O O O O O Hf O Hf O Hf O O O O O O Hf O O O Hf Hf Hf O Nd O Ba O O Nd Nd O O Ba O O Ba Ba Nd O O", "tags": "001110000111110001010111100110010101011101101011111100110110000000000011112222222112121111212222121111112121222222222121111222211122121211112111111111111111111111", "positions_angstrom": [[10.264, 2.8, 5.586], [2.263, 7.018, 7.13], [3.868, 9.474, 14.212], [6.643, 0.329, 12.434], [4.12, 8.984, 10.032], [3.798, 2.827, 8.375], [10.419, 5.594, 7.626], [8.931, 3.667, 6.095], [3.517, 6.931, 6.127], [8.886, 5.409, 12.004], [4.398, 1.154, 10.183], [4.775, 2.662, 9.708], [6.403, 2.77, 9.728], [2.547, 0.826, 12.848], [2.628, 7.058, 8.711], [5.298, 7.05, 7.951], [6.586, 6.3, 8.543], [8.316, 6.102, 13.327], [7.691, 7.498, 8.608], [9.05, 2.482, 10.033], [1.378, 5.684, 6.947], [4.395, 2.788, 15.846], [3.858, 0.488, 13.792], [7.418, 1.719, 11.987], [0.72, 0.262, 11.085], [4.754, 1.205, 6.434], [3.985, 2.627, 6.771], [6.324, 10.042, 11.016], [4.209, 6.372, 14.783], [5.816, 10.239, 8.405], [1.142, 0.468, 6.216], [3.697, 1.538, 15.053], [9.658, 3.0, 8.656], [0.143, 1.659, 13.173], [2.437, 2.69, 6.223], [2.723, 4.684, 13.292], [10.167, 6.987, 8.402], [7.637, 2.803, 10.836], [4.238, 3.928, 10.598], [8.91, 6.447, 10.717], [7.506, 3.908, 5.309], [1.672, 8.344, 10.686], [5.167, 10.212, 9.929], [3.308, 9.922, 7.526], [0.684, 9.408, 13.426], [5.055, 7.336, 6.364], [0.635, 9.483, 10.122], [9.072, 7.469, 9.509], [6.072, 5.781, 10.003], [7.504, 9.985, 13.43], [9.617, 8.887, 10.054], [4.857, 5.418, 11.02], [1.452, 8.335, 6.622], [1.031, 9.946, 8.623], [3.065, 7.765, 10.093], [4.914, 3.824, 14.651], [5.306, 8.948, 6.14], [3.682, 6.542, 10.948], [7.774, 4.228, 11.548], [5.923, 6.235, 5.498], [10.247, 4.506, 8.808], [1.723, 9.815, 7.201], [6.281, 4.722, 6.07], [6.855, 5.044, 7.559], [4.933, 3.802, 6.142], [8.547, 2.899, 7.478], [9.44, 5.187, 6.405], [0.447, 2.175, 8.071], [0.943, 2.064, 6.501], [4.836, 10.209, 7.099], [4.186, 5.042, 13.802], [0.93, 0.348, 12.746], [6.203, 2.112, 19.437], [5.607, 6.678, 16.261], [-0.272, 6.279, 24.418], [-0.277, 8.721, 24.48], [8.478, 2.333, 24.057], [1.474, 6.328, 22.459], [3.224, 6.278, 24.416], [1.475, 1.081, 22.475], [1.474, 7.574, 24.048], [2.96, 8.762, 18.418], [3.244, 3.45, 16.766], [8.474, 9.053, 22.666], [9.334, 9.719, 15.945], [4.977, 2.333, 24.057], [2.996, 7.714, 20.139], [4.93, 0.708, 20.194], [0.422, 1.634, 16.895], [1.343, 6.418, 20.223], [4.972, 6.332, 22.458], [9.056, 6.359, 18.211], [-0.273, 4.916, 22.941], [1.475, 3.799, 22.66], [6.726, 8.721, 24.481], [-0.275, 3.478, 24.476], [2.977, 5.057, 20.568], [8.475, 7.577, 24.05], [4.593, 10.063, 18.646], [4.503, 7.461, 17.694], [4.912, 4.622, 18.668], [6.897, 7.947, 15.708], [5.72, 2.35, 16.623], [8.552, 5.868, 20.159], [3.225, 10.168, 22.957], [-0.463, 7.595, 20.423], [8.478, 6.329, 22.462], [3.062, 3.895, 18.855], [6.726, 10.169, 22.96], [4.977, 3.804, 22.662], [6.726, 1.036, 24.434], [1.476, 2.331, 24.058], [-0.275, 10.168, 22.958], [8.479, 3.799, 22.658], [6.728, 4.915, 22.939], [-0.272, 1.034, 24.434], [3.223, 8.719, 24.478], [8.67, 8.999, 20.254], [3.226, 1.033, 24.433], [0.1, 2.223, 19.616], [3.205, -0.1, 20.926], [-0.404, 4.363, 16.298], [-0.371, -0.07, 20.934], [4.976, 9.057, 22.67], [6.729, 3.478, 24.472], [4.976, 1.085, 22.475], [4.974, 7.575, 24.048], [8.408, 3.961, 19.151], [0.111, 6.176, 17.142], [7.287, 7.579, 19.952], [3.225, 4.915, 22.941], [1.474, 9.054, 22.666], [6.793, 5.074, 20.841], [8.476, 1.08, 22.476], [-0.19, 5.081, 20.844], [6.723, 6.281, 24.412], [1.46, 10.104, 18.922], [1.466, 0.922, 20.371], [1.369, 7.275, 18.282], [6.684, 5.062, 16.618], [3.224, 3.476, 24.474], [-0.539, 3.117, 17.879], [0.168, 10.22, 17.245], [6.645, 3.58, 18.09], [0.161, 7.089, 15.394], [8.399, 1.806, 20.361], [5.259, 5.299, 12.568], [1.514, 3.317, 11.328], [1.208, 4.732, 18.444], [1.914, 9.25, 16.573], [2.172, 8.06, 14.693], [8.779, 8.294, 14.311], [3.153, 2.125, 19.695], [10.265, 4.663, 12.226], [7.888, 3.728, 14.693], [5.23, 0.915, 13.021], [8.979, 10.086, 18.609], [6.914, 10.351, 16.907], [1.294, 3.103, 14.876], [5.097, 6.552, 20.101], [6.842, -0.16, 20.782], [8.206, 2.39, 17.23]]}, "notes_on_the_results": {"known_limit": "Where our DFT code holds a lanthanide's 4f shell in the core, it uses pslibrary's PAW files with an added f projector. That projector was set by agreement with VASP, so a repeat in VASP isn't wholly independent. "}, "run_times": ["melt and quench of 2 cells with the learned potential PET-MAD, 64 runs (162 atoms): 2,136 to 4,537 s each on 4 vCPUs (AMD EPYC, Intel Xeon).", "r²SCAN relaxation in our DFT code, 128 runs (162 atoms): 134 to 1,223 s each on 16 vCPUs (AMD EPYC, Intel Xeon).", "HSE06 single point in our DFT code, 4 runs (162 atoms): 414 to 756 s each on 16 vCPUs (AMD EPYC, Intel Xeon)."]}